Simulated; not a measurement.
{"formula": "AgAlTe2", "space_group": "I-42d", "property": "the gap in a hybrid that is tuned to an exact condition in this crystal", "method": {"name": "an optimally tuned hybrid, starting from the crystal as relaxed in r²SCAN+rVV10", "program": "Our DFT code; Quantum ESPRESSO 7.5 and the patched development version 8.0dev_s227 for the tuning; Wannier90 4.0.3", "run_in": "an optimally tuned hybrid with spin–orbit coupling", "in_general": "It is a PBE-based variant of Wing et al.'s hybrid (arXiv:2012.03278). Exact exchange has a share 1/ε∞ at long range. At short range it is tuned until removing an electron from a valence Wannier function costs its level's depth. Elements beyond Ni bring spin–orbit coupling. On 16 simple solids' measured cells, ours missed measured gaps by 0.13 eV on average, 0.4 at worst, allowing for omitted zero-point motion. Quantum ESPRESSO gives the energies, Wannier90 the function, pydefect the images' term and our DFT code the bands. Our own scripts find the share and the function's level and spread, and take spin–orbit coupling and off-mesh edges from a simpler hybrid.", "caveats": ["With r²SCAN's permittivity in place of a hybrid's, this version's gaps lay 0.1 eV under the published method's on average in 16 solids, and 0.3 eV under at most."]}, "notes": ["The crystal as relaxed in r²SCAN+rVV10 was calculated, with no atom moved, in a hybrid based on PBE whose share of exact exchange changes smoothly with the distance between electrons, from one value to another, and is half-way at 1.3 Å. That distance, set by a range parameter of 0.2 per bohr, is held fixed. Quantum ESPRESSO and Wannier90 tuned the share, and our DFT code gave the bands."], "values": {"band_gap_by_the_optimally_tuned_hybrid_in_eV": 2.34, "excess_of_the_least_direct_gap_over_the_band_gap_by_the_optimally_tuned_hybrid_in_eV": 0, "tuned_share_of_exact_exchange_at_short_range_in_%": 34.7, "spread_of_the_Wannier_function_that_it's_tuned_on_in_Å²": 3.1}, "structure": {"cell": {"a": 6.344, "c": 12.019}, "sites": [["Ag", "4a", 0, 0, 0], ["Al", "4b", 0, 0, 0.5], ["Te", "8d", 0.2706, 0.25, 0.125]], "relaxed_in": "r²SCAN+rVV10", "starting_structure": "a measured one from the Crystallography Open Database"}, "notes_on_the_results": {"notes": ["At long range the share is 13.1%, the inverse of the electronic permittivity, which by perturbation theory in r²SCAN is 7.61, the mean of the principal values 7.48, 7.67 and 7.67.", "The share at short range was tuned on a Wannier function of the topmost isolated valence bands (11 per formula unit). Of the functions nearest to Te, which make up 85% of the levels near the valence top, it had the highest mean level in a first trial. Its centre is at Te, and its spread is 3.10 Å².", "In exact theory, taking an electron out of the highest filled level costs just that level's depth. A solid's bands are too spread out to show whether a hybrid obeys this, so it is asked of the function. In a cell of 40 atoms, with 0.26 eV added for the hole's periodic images, taking the electron out cost 0.13 eV more than the depth at a share of 25%, and 0.02 eV more than the depth at a share of 33%. A straight line through those gives the tuned share, 34.7%. An error of a tenth in the images' term would move that by 1.9 points.", "Band gap in the tuned hybrid, with spin–orbit coupling: 2.34 eV, direct, at Γ. Without the coupling the band gap is 2.56 eV."]}, "run_times": {"this_calculation": ["Our DFT code, r²SCAN DFPT permittivity and Born charges with their ground state (8 atoms, 75 k-points, 6×6×6 k-mesh for the density and further k-points of its own for the field's response): 1.7 min on 16 vCPUs (Intel Xeon).", "pydefect, image-charge correction: 2 s on 4 vCPUs (AMD EPYC).", "Our DFT code, PBE-based global hybrid single point with band energies (8 atoms, 75 k-points, bands at 5 k-points): 2.8 min on 16 vCPUs (Intel Xeon).", "Our DFT code, range-separated hybrid single point (8 atoms, 75 k-points): 27 s on 16 vCPUs (AMD EPYC).", "Our DFT code, r²SCAN+SOC single point with band energies (8 atoms, 3×3×3 k-mesh, with a search for the band edges over many further k-points): 23 s on 16 vCPUs (Intel Xeon).", "Our DFT code, PBE-based global hybrid+SOC single point with band energies (8 atoms, 75 k-points, bands at 1 k-point): 2.5 min on 32 vCPUs (AMD EPYC)."]}}